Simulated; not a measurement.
{"formula": "TaRh5Zn4", "space_group": "P4/mmm", "property": "electric field gradients and quadrupole couplings", "method": {"name": "r²SCAN", "program": "dft", "known_error": "In our tests on 74 crystals, 83 quadrupole couplings of various elements lay typically 10% from the measured ones, and within 25% four times in five, though small ones can be far off."}, "notes": ["Spin–orbit coupling is left out, which can move the gradients at and beside Ta. In our tests it moved some heavy elements' by next to nothing, and Bi's in Bi₂Se₃ by over half."], "caution": "Some of these results are doubtful; see the notes after them.", "structure": {"cell": {"a": 3.084, "c": 14.643}, "sites": [["Ta", "1a", 0, 0, 0], ["Rh", "1d", 0.5, 0.5, 0.5], ["Rh", "2h", 0.5, 0.5, 0.1026], ["Rh", "2h", 0.5, 0.5, 0.3022], ["Zn", "2g", 0, 0, 0.2104], ["Zn", "2g", 0, 0, 0.4027]], "relaxed_in": "r²SCAN", "starting_structure": "a calculated one from the Alexandria database"}, "values": {"sites": null}, "ground_state": {"method": "r²SCAN", "program": "dft", "energy_above_hull_meV_per_atom": 94, "magnetic_order": "none"}, "notes_on_the_results": {"notes": ["The gradients are for atoms at rest. Vzz is the tensor's principal value of largest size, in 10²¹ V/m², and η its asymmetry. C_Q is the size of eQVzz/h, for ⁶⁷Zn, which has spin 5/2 and Q = +122 mb (Stone, IAEA, INDC(NDS)-0833, 2021). A site's number counts its element's sites in the structure's order. None is given as a value, since a gradient at Zn didn't settle.", "At Zn1, Vzz = +0.35 along c (towards a neighbouring Zn) and η = 0, so ⁶⁷Zn has C_Q = 1.03 MHz and its highest NQR line at 0.309 MHz.", "The gradient at Zn2 didn't settle, since its Vzz of about −0.14 changes by 0.05 on a coarser mesh of k-points.", "Vzz at other sites: Ta +12.9, Rh1 −1.94, Rh2 −5.70, Rh3 −1.06.", "At another element's site that isn't called unsure, a coarser mesh of k-points may change the gradient by up to a quarter, or by 0.04 × 10²¹ V/m² where it is small."]}, "run_times": {"this_property": ["r²SCAN single point with electric field gradients (10 atoms, 2,704 k-points): 33 s on 16 vCPUs (Intel Xeon).", "r²SCAN single point with electric field gradients (10 atoms, 1,350 k-points): 35 s on 4 vCPUs (Intel Xeon).", "Together these used 11 vCPU-minutes."]}}